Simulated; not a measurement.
{"formula": "CoNi2AuAl4", "space_group": "R-3m", "property": "relaxed structure and formation energy", "method": {"name": "r²SCAN", "program": "dft", "known_error": "On magnetic metals in our tests, it missed measured formation enthalpies by 0.08 eV per atom and volumes by 2% on average. Its competing phases and elements may have used any of our builds. Put on one zero, their energies agreed within 0.13 meV per atom in nine of ten, but about one magnetic run in fifty ended in another state."}, "notes": ["A learned potential took the relaxation's first steps, and DFT finished it. No distortion of lower symmetry was looked for, except any that an order of spins or orbitals brings, so the crystal may be unstable against one.", "The values with spin–orbit coupling rest on a further run, with no atom moved and the spins started along c. All the others leave it out.", "The hull is built from a list of measured and predicted phases of these elements, in the same method. Most of those were relaxed by a learned potential and then loosely by DFT, which in a few left the potential's cell as it was.", "In our tests the cohesive energies of 22 transition metals missed by 0.4 eV per atom on average, and a compound carries its elements' errors in proportion.", "The states at the Fermi level are averaged over about 0.1 eV.", "A label such as Al1 counts that element's sites, in the structure's order.", "Our list of phases has no other structure of this formula, so none was compared.", "r²SCAN puts the magnetic metals Cr, Fe and Co too low in energy beside many of their compounds, so one that has been made can seem unstable, most of all where that element is among its competing phases. In our tests, the formation energies of CoSb, Co₂P, Zr₂Co, HfCo₂, FeGe, FeSi and Cr₃Si lay about 0.1 to 0.2 eV per atom above measured ones, but those of Pt's alloys with Cr or Fe (CrPt₃, FePt, FePt₃ and Fe₃Pt) lay about as far below.", "r²SCAN can give a metal moments that are too large, or that the real one lacks, and can choose the wrong order."], "structure": {"cell": {"a": 4.138, "c": 20.762}, "sites": [["Co", "3a", 0, 0, 0], ["Ni", "6c", 0, 0, 0.2548], ["Au", "3b", 0, 0, 0.5], ["Al", "6c", 0, 0, 0.117], ["Al", "6c", 0, 0, 0.3707]], "relaxed_in": "r²SCAN", "before_relaxation": {"source": "a calculated one from the Alexandria database", "space_group": "R-3m", "cell": {"a": 4.157, "c": 21.115}, "sites": [["Co", "3a", 0, 0, 0], ["Ni", "6c", 0, 0, 0.2556], ["Au", "3b", 0, 0, 0.5], ["Al", "6c", 0, 0, 0.1156], ["Al", "6c", 0, 0, 0.3702]]}}, "values": {"formation_energy_eV_per_atom": -0.503, "energy_above_hull_meV_per_atom": 74, "cohesive_energy_eV_per_atom": 4.48, "band_gap_eV": 0.0, "states_at_fermi_level_per_eV_per_atom": 0.26, "unenhanced_sommerfeld_coefficient_mJ_per_K2_per_mol_of_atoms": 0.61, "density_g_per_cm3": 7.79, "volume_Å3_per_atom": 12.83, "magnetic_order": "antiferromagnetic", "kind_of_order_is_decided_in_this_method": true, "net_moment_μB_per_formula_unit": 0.0, "formation_energy_with_spin_orbit_eV_per_atom": -0.513, "band_gap_with_spin_orbit_eV": 0.0, "states_at_fermi_level_with_spin_orbit_per_eV_per_atom": 0.26, "dimensions_of_bonding": 3, "is_polar": false, "nearest_neighbours_Å": {"Ni–Al": 2.41, "Co–Al": 2.43, "Au–Al": 2.6}, "neighbours": {"Co": "8 Al (2 at 2.43 and 6 at 2.51 Å) and 6 Ni at 2.89 Å", "Ni": "8 Al (7 at 2.41 to 2.54 and 1 at 2.86 Å), 3 Co at 2.89 Å and 3 Au at 3.01 Å", "Au": "8 Al (6 at 2.60 and 2 at 2.68 Å) and 6 Ni at 3.01 Å", "Al1": "1 Co at 2.43 Å, 4 Ni (3 at 2.52 and 1 at 2.86 Å), 3 Au at 2.60 Å and 3 Al at 2.90 Å", "Al2": "4 Ni (1 at 2.41 and 3 at 2.54 Å), 3 Co at 2.51 Å, 1 Au at 2.68 Å and 6 Al (3 at 2.85 and 3 at 2.90 Å)"}, "lowest_mixture_of_other_formulas": [{"formula": "CoNiAl2", "space_group": "Fm-3m", "share_of_atoms": 0.5, "formation_energy_eV_per_atom": -0.613, "structure_is_by_analogy": true}, {"formula": "NiAl", "space_group": "Pm-3m", "share_of_atoms": 0.25, "formation_energy_eV_per_atom": -0.676, "structure_is_from": "the Materials Project"}, {"formula": "Au7Al4", "space_group": "P2_1/m", "share_of_atoms": 0.138, "formation_energy_eV_per_atom": -0.349, "structure_is_from": "our own calculations"}, {"formula": "AuAl2", "space_group": "Fm-3m", "share_of_atoms": 0.113, "formation_energy_eV_per_atom": -0.483, "structure_is_from": "the Materials Project"}], "energy_above_that_mixture_meV_per_atom": 74}, "notes_on_the_results": {"notes": ["The formation energy is relative to ferromagnetic fcc Co (lower in r²SCAN than its usual form), ferromagnetic fcc Ni, fcc Au and fcc Al."]}, "run_times": {"relaxation_and_ground_state": ["The learned potential PET-OMat, first guess at the structure, which DFT may not use (8 atoms): 8 s on 4 vCPUs (Intel Xeon).", "r²SCAN single point, 6 runs: from 6 s (8 atoms, 108 k-points, spin-polarised) to 23 s (8 atoms, 864 k-points, spin-polarised) on 4 vCPUs (Intel Xeon), summing to 74 s.", "r²SCAN single point, 4 runs (spin-polarised): from 12 s (16 atoms, 432 k-points) to 1.7 min (32 atoms, 108 k-points, light settings) on 16 vCPUs (Intel Xeon), summing to 2.4 min.", "r²SCAN relaxation, 3 runs (spin-polarised): from 5 s (8 atoms, 392 k-points, 5 steps) to 16 s (8 atoms, 864 k-points, 4 steps) on 16 vCPUs, summing to 28 s.", "r²SCAN single point with band energies (16 atoms, 432 k-points, bands at 111 k-points, spin-polarised): 12 s on 16 vCPUs (AMD EPYC).", "r²SCAN single point with density of states (16 atoms, 98 k-points, 784-point k-mesh for the density of states, spin-polarised): 18 s on 16 vCPUs (Intel Xeon).", "r²SCAN+SOC single point with density of states (16 atoms, 98 k-points, 784-point k-mesh for the density of states): 20 s on 16 vCPUs (AMD EPYC).", "Together these used 64 vCPU-minutes."]}}